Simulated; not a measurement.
{"material": "amorphous Ge₅₀Sb₁₀Sn₁₀Te₃₀", "nominal_atomic_percent": {"Ge": 50.0, "Sb": 10.0, "Sn": 10.0, "Te": 30.0}, "how_its_cells_were_made": "A learned potential (a NEP) cooled 6 melts of about 100 atoms (starting temperature 1200 K) at 0.7 K/ps, under 0.3 GPa, and another, PET-MAD, annealed them. VASP, in r²SCAN+rVV10 without spin, then relaxed each glass's atoms and volume at 0 K. The melts were cooled under a load, which was chosen to bring six trial glasses near their measured densities. So fast a quench leaves more disorder than a real glass has, and the composition may really crystallise or unmix.", "cell": "Number 4 of 6. One cell's values scatter about the glass's.", "atoms_in_the_cell": {"Ge": 50, "Sb": 10, "Sn": 10, "Te": 30}, "structure": {"method": "A learned potential's quench, last relaxed in r²SCAN+rVV10 by our DFT code.", "cubic_cell_side_angstrom": 14.386, "positions_angstrom": {"Ge": [[10.97, 4.31, 1.74], [1.59, 1.94, 12.53], [3.39, 10.94, 11.2], [13.84, 2.3, 8.37], [1.99, 2.29, 7.93], [2.2, 1.56, 0.46], [3.53, 4.73, 1.78], [5.5, 1.62, 2.59], [5.3, 3.12, 13.05], [7.61, 3.25, 12.06], [5.15, 11.88, 1.13], [13.76, 11.38, 4.0], [7.43, 3.35, 9.63], [4.31, 5.21, 13.88], [8.76, 4.07, 0.77], [8.87, 1.97, 13.75], [5.69, 13.57, 13.81], [5.25, 3.95, 3.49], [4.71, 1.33, 0.3], [1.52, 13.63, 1.16], [12.26, 3.39, 11.95], [12.21, 14.02, 12.44], [5.41, 6.95, 10.84], [3.75, 2.3, 11.38], [6.9, 0.99, 9.33], [7.0, 5.16, 2.12], [12.09, 6.0, 0.32], [8.0, 14.18, 0.18], [4.7, 0.38, 10.25], [0.25, 3.99, 12.28], [11.05, 14.29, 10.29], [5.19, 8.38, 1.37], [11.32, 1.68, 13.49], [3.2, 0.11, 8.3], [11.64, 11.77, 13.31], [8.64, 5.28, 12.98], [1.72, 5.21, 10.73], [6.79, 0.63, 6.91], [13.33, 3.31, 4.2], [5.13, 12.73, 11.51], [10.98, 10.93, 7.46], [6.22, 6.57, 0.22], [4.59, 14.11, 6.25], [7.33, 7.36, 12.53], [13.37, 10.14, 14.31], [3.92, 0.22, 3.89], [13.45, 4.7, 7.8], [7.28, 11.74, 10.72], [11.82, 2.22, 9.83], [3.25, 3.76, 9.53]], "Sb": [[2.79, 10.06, 5.52], [9.82, 3.06, 8.29], [11.12, 5.75, 12.22], [5.45, 5.17, 8.69], [0.3, 14.21, 11.5], [8.51, 14.1, 11.01], [3.16, 12.27, 2.81], [1.13, 3.59, 1.94], [0.33, 5.65, 0.05], [3.09, 6.92, 12.22]], "Sn": [[13.9, 11.28, 10.09], [2.81, 3.49, 5.59], [11.95, 8.06, 10.2], [11.39, 8.31, 3.93], [8.06, 10.13, 12.88], [9.83, 1.96, 5.44], [7.33, 11.31, 8.01], [1.27, 8.5, 0.95], [5.99, 8.34, 5.35], [2.59, 8.84, 8.23]], "Te": [[9.75, 12.21, 0.71], [10.94, 5.59, 7.84], [5.23, 11.59, 5.88], [10.48, 10.56, 11.24], [1.56, 1.24, 4.19], [12.85, 1.38, 6.1], [2.24, 12.09, 8.97], [0.28, 6.62, 9.11], [6.82, 10.17, 2.32], [3.32, 7.22, 2.87], [13.45, 13.08, 2.02], [8.04, 6.92, 3.81], [12.2, 1.98, 1.53], [8.36, 8.85, 7.05], [11.19, 11.3, 4.66], [13.26, 9.52, 7.82], [8.77, 13.41, 6.39], [14.09, 8.71, 12.12], [7.0, 3.04, 5.93], [7.64, 0.13, 2.79], [5.17, 9.33, 9.63], [14.38, 8.8, 3.76], [1.36, 12.28, 13.25], [0.33, 5.2, 5.51], [0.94, 12.21, 5.91], [12.37, 13.17, 8.33], [4.0, 9.97, 14.06], [3.83, 6.66, 6.71], [11.18, 8.43, 0.9], [10.96, 4.74, 4.32]]}}, "density": {"method": "The volume that VASP's r²SCAN+rVV10 gave after the learned potential's quench.", "known_error": "It was about 4% under the measured density in 32 chalcogenide glasses and films.", "g_per_cm3": 5.5}, "thermal_conductivity": {"method": "Calculated by the harmonic theory of Allen and Feldman, in r²SCAN+rVV10 without spin, by our plane-wave PAW DFT code. That relaxed the cell's atoms again at its volume, to 0.003 eV/Å, and found its force constants by perturbation theory, at 300 eV and Γ. They were interpolated to 4×4×4 wavevectors. The long-ranged forces of the Born charges are left out in this cell, where the filled and empty levels at that k-point, which may be a defect's, lie within 0.5 eV, and the levels there are smeared by 0.05 eV. A mode's diffusivity sums its couplings to the others by the heat flux, and we gave that sum's delta function a Gaussian's standard deviation of 0.37 meV, which is four spacings of the lower half of the modes. The modes have Bose–Einstein statistics, and the structure is frozen at every temperature. Anharmonicity, the long free paths of sound waves, any electrons' heat and a film's interfaces are left out.", "known_error": "It usually reads low, and it failed its check on changes. For about 35 chalcogenide glasses and films at room temperature, it gave a median of about 0.75 of the measured value, and 0.6 to 1.15 for eight in ten. Most bulk selenides read about 0.7, as did Ge₂Sb₂Te₅, the best-measured film, while one laboratory's films and two Te-rich glasses mostly read high. It followed the changes among bulk Ge–Ga–Se glasses, but among like tellurides it did worse than assuming none. Other temperatures are unchecked, and many such glasses soften or crystallise below 600 K.", "at_300_k_w_per_m_k": 0.18, "along_x_y_and_z_at_300_k_w_per_m_k": [0.186, 0.182, 0.171], "by_temperature_w_per_m_k": {"100 K": 0.162, "150 K": 0.172, "200 K": 0.176, "250 K": 0.178, "300 K": 0.18, "400 K": 0.181, "500 K": 0.181, "600 K": 0.182}}, "run_times": ["r²SCAN+rVV10 relaxation, perturbation theory and Allen–Feldman sums in our DFT code (100 atoms): 1,135 s on 16 vCPUs (AMD EPYC)."]}